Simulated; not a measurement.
{"formula": "Tl2BiU3O12", "space_group": "R-3m", "property": "magnetic ground state among collinear orders", "method": {"name": "r²SCAN", "program": "dft", "known_error": "On insulators without a U in our tests, it told rightly whether a magnet has a net moment or is an antiferromagnet in 124 of 135, missed measured ordered moments by 0.4 μB on average, and gave an order to 9 of 22 that really have none. Its competing phases and elements may have used any of our builds. Put on one zero, their energies agreed within 0.13 meV per atom in nine of ten, but about one magnetic run in fifty ended in another state."}, "notes": ["The moments are spins alone, and a site's is that within a sphere whose radius is about 0.4 of its atom's shortest bond.", "A label such as O2 counts that element's sites, in the structure's order.", "The values with spin–orbit coupling rest on a further run, with no atom moved and the spins started along c. All the others leave it out."], "caution": "Some of these results are doubtful; see the notes after them.", "structure": {"cell": {"a": 8.037, "c": 19.278}, "sites": [["Tl", "6c", 0, 0, 0.3202], ["Bi", "3a", 0, 0, 0], ["U", "9d", 0.5, 0, 0.5], ["O", "18h", 0.1198, 0.8802, 0.1877], ["O", "18h", 0.1321, 0.8679, 0.9342]], "relaxed_in": "r²SCAN", "starting_structure": "a calculated one from the Alexandria database"}, "values": {"magnetic_order": "ferromagnetic", "kind_of_order_is_decided_in_this_method": false, "net_moment_μB_per_formula_unit": 1.0, "magnetisation_T": 0.032, "site_moments_μB": {"Bi": 0.1, "U": 0.04, "O2": 0.09}, "with_spin_orbit": {"net_spin_moment_μB_per_formula_unit": 0.95}, "without_it_on_the_same_k_points": {"net_spin_moment_μB_per_formula_unit": 1.0}, "list_of_orders": [{"order": "parallel spins", "energy_meV_per_magnetic_atom": 0}, {"order": "no moments", "energy_meV_per_magnetic_atom": 9.3}]}, "ground_state": {"method": "r²SCAN", "program": "dft", "energy_above_hull_meV_per_atom": 94}, "notes_on_the_results": {"notes": ["By their coarse meshes of k-points, the list's energies can be several meV off.", "The magnetic order is undecided, since a rougher run with opposed spins, which are slight within the atomic spheres, ended near or below parallel spins and wasn't followed up. The values are for the lowest of the other states.", "No state is clearly lower than this one, of those found from four collinear starts. The list's distances and energies, per magnetic atom, are from rougher runs with fewer k-points, on the structure relaxed from parallel spins. With the two compared states relaxed and with the full k-points, the best other state lies 8.7 meV per magnetic atom higher. One rougher run, whose opposed spins are slight within the atomic spheres, ended 0.3 meV per magnetic atom above parallel spins, and isn't counted among the other states. So parallel spins may lead by less or not at all. The atoms that count as magnetic here are all of the Bi and half of the O.", "In r²SCAN, a gap as narrow as this crystal's is often half the real one, or less."]}}